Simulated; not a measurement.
{"material": "amorphous As₃₃Si₁₅Ge₆Se₄₆", "family": "chalcogenide glasses", "design": {"Ge": 6, "As": 33, "Sb": 0, "Si": 15, "Ga": 0, "chalcogens": {"Se": 100}}, "nominal_atomic_percent": {"As": 33, "Si": 15, "Ge": 6, "Se": 46.0}, "method": "A learned potential (a NEP fitted to r²SCAN-D3) cooled 16 melts of about 400 atoms from 1400 K at 0.5 K/ps in LAMMPS. The melts were cooled under 0.1 GPa, which was then released. The densities and neighbours are the potential's, at 300 K, over the 16 that stayed amorphous. The mean coordination counts an atom's neighbours, which lie within 1.18 times the sum of the covalent radii. The neighbours are counted in the same way. The rest are means over small cells, which the potential quenched faster. r²SCAN-D3 in the DFT code relaxed the atoms without spin, in a cell whose volume the potential had set, and HSE06 was run on the result. A gap lies between a cell's highest filled and lowest empty levels at Γ. The gap without tail states leaves about four orbitals per hundred atoms out of each band. The formation energy is from the elements' crystals, with no correction. The quench is many orders of magnitude faster than any real melt's, and the glass has no hydrogen or pores, so a deposited film may be denser or lighter. This composition may crystallise or unmix when it is really melted. In tests r²SCAN-D3 lowered the potential's resting cells by 20 to 75 meV/atom, so the potential's structures are approximate.", "check_against_measurements": {"summary": "This method's density was compared with 44 bulk chalcogenide glasses. It was 5% low on average and 12% low at worst, and a change between any two was off by 4.4% (root mean square). Between like glasses of one series it did no better than keeping the volume of an atom constant. The error follows the composition, for a reason that is unchecked. Ge–As–Se glasses with at most 25% Ge and at least 60% Se were 6 to 10% too light and GeS₂ 12%, while selenides with 33 to 40% Ge were within 2%, glasses with Ga within about 3%, and tellurides 0 to 5% too light. The number density is the same quantity over the known mean mass, so it has the same errors. No deposited film was compared, and nor was any gap, formation energy or coordination number.", "properties": {"density": {"bar": "met", "least_change_taken_as_resolved": "13%"}, "number density": {"bar": "met", "least_change_taken_as_resolved": "13%"}}}, "density_g_per_cm3": {"mean": 3.82, "standard_error": 0.013}, "atoms_per_nm3": {"mean": 33.046, "standard_error": 0.115}, "mean_coordination": {"mean": 2.755, "standard_error": 0.002}, "formation_energy_ev_per_atom": {"mean": -0.151, "standard_error": 0.003}, "r2scan_gap_ev": {"mean": 0.813, "standard_error": 0.071}, "r2scan_gap_without_tail_states_ev": {"mean": 1.733, "standard_error": 0.054}, "hse06_gap_ev": {"mean": 1.176, "standard_error": 0.086}, "hse06_gap_without_tail_states_ev": {"mean": 2.214, "standard_error": 0.062}, "each_glass_density_g_per_cm3": [3.783, 3.881, 3.758, 3.903, 3.836, 3.765, 3.796, 3.837, 3.855, 3.884, 3.899, 3.806, 3.799, 3.829, 3.738, 3.758], "neighbours": {"As": {"As": {"number": 2.006, "distance_angstrom": 2.502}, "Ge": {"number": 0.189, "distance_angstrom": 2.484}, "Si": {"number": 0.16, "distance_angstrom": 2.398}, "Se": {"number": 0.671, "distance_angstrom": 2.435}}, "Ge": {"As": {"number": 1.039, "distance_angstrom": 2.484}, "Ge": {"number": 0.104, "distance_angstrom": 2.546}, "Si": {"number": 0.016, "distance_angstrom": 2.395}, "Se": {"number": 2.667, "distance_angstrom": 2.419}}, "Si": {"As": {"number": 0.351, "distance_angstrom": 2.398}, "Ge": {"number": 0.006, "distance_angstrom": 2.395}, "Si": {"number": 0.01, "distance_angstrom": 2.359}, "Se": {"number": 3.633, "distance_angstrom": 2.295}}, "Se": {"As": {"number": 0.482, "distance_angstrom": 2.435}, "Ge": {"number": 0.348, "distance_angstrom": 2.419}, "Si": {"number": 1.185, "distance_angstrom": 2.295}, "Se": {"number": 0.001, "distance_angstrom": 2.327}}}, "small_cells": {"asked": 6, "relaxed": 6, "with_hse06": 6, "whose_relaxation_ended_early": 0, "with_crystalline_order": 0}, "run_times": ["a learned potential's quench at 0.5 K/ps in LAMMPS, 4 melts to a run, 4 runs (400 atoms): 5,182 to 5,330 s each on 4 vCPUs (AMD EPYC).", "a learned potential's quench of 6 small cells in LAMMPS (80 atoms): 147 s on 4 vCPUs (AMD EPYC).", "r²SCAN-D3 relaxation, 6 runs (78 to 80 atoms): 106 to 238 s each on 16 vCPUs (AMD EPYC, Intel Xeon).", "r²SCAN-D3 single point, 6 runs (78 to 80 atoms): 13 to 23 s each on 16 vCPUs (AMD EPYC, Intel Xeon).", "HSE06 single point, 6 runs (78 to 80 atoms): 27 to 41 s each on 16 vCPUs (AMD EPYC)."]}